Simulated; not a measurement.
{"step": "WF6* + SiH3* → WF5* + SiH3F*", "face": "tetragonal WSi₂(112)", "about": "Part of a network of reactions for the thermal atomic layer deposition of WSi2 on itself. The slab was cut from the crystal at rev-vdW-DF2's lattice (a = 3.226, c = 7.858 Å), and is 8.4 Å thick, with its lowest 57% of atoms held and Si outermost. In rev-vdW-DF2 it had the lowest surface energy of 19 endings of 9 low-index faces that aren't polar, each in its smallest cell, at chemical potentials midway between those of the film's equilibria with its two neighbouring solids. In rev-vdW-DF2's tests of this slab with Cl, CO and an adatom, a finer k-mesh than the energies' moved an energy of adsorption by up to 0.005 eV (0.3%), a wider cell (where the site was the same) by 0.04 eV (2.4%), and more held layers by 0.09 eV (5.5%), where the percentages are of those energies' mean size. Its outer atoms shift off their symmetric places, in patterns that lie within 0.02 eV a cell of one another. The film is taken to be this form of the crystal, though it may grow in another, or be amorphous.", "method": "Plane-wave PAW DFT in our DFT code. rev-vdW-DF2 made the structures and vibrations, from starts that learned potentials proposed, and r²SCAN+rVV10, optB88-vdW and RPBE are single points on those structures. optB88-vdW is close kin to rev-vdW-DF2, so their agreement shows little, and RPBE has no dispersion, so it binds large fragments too weakly. A star marks what is adsorbed. Each fragment is alone in its cell on a clean face, where a film that grows is crowded and rough. Energies are electronic, with no zero-point energy unless they say so. The slab is W24Si60, with its lowest 48 atoms held, in a cell of 1.24 nm² by 27.5 Å, with a dipole correction. Its k-mesh is 2×2 shifted for structures and 3×3 for energies, which are extrapolated from a Gaussian smearing of 0.2 eV. Each energy had a search for lower electronic states. rev-vdW-DF2's also tested for a magnet, and the other methods have spin only where it found one. Wavenumbers are with the slab held still, so by the reduced mass the stretch of a bond to one of its atoms is too low, by up to about half where that atom is much the lighter. Reactants and products are each at their lowest found, and apart, from runs that aren't among those timed here. For a metal complex that any cycle doses, a whole silane, H2, O2, O3 and N2O, that is only among the forms in which it lands from the gas. Atoms count as bonded within 1.22 times the sum of their covalent radii plus 0.1 Å, and hollows of different stacking aren't told apart.", "search": "The learned potential PET-MAD began 36 scans and 80 guesses with the bonds half made, and refined the lowest, which it also tried at 24 other places. Another learned potential climbed from 32 copies of the lowest tops. DFT tried 2 of the lowest paths, and a lower one may exist. Moves between sites and conformers are taken to be faster than the step. One calculator jumped between all these structures, which is the likely cause of any warning on its trajectory's energy.", "known_errors": ["Against 15 barriers of small molecules on Ru, Rh, Ir and NiAl, derived from measurements (three are those of functionals that match molecular beams, one of them RPBE), the mean absolute error was 0.41 eV (46% of the mean size) in rev-vdW-DF2, 0.50 (55%) in r²SCAN+rVV10, 0.35 (39%) in optB88-vdW and 0.16 (18%) in RPBE. On average rev-vdW-DF2 put the 7 from the gas 0.56 eV (77%) too low, the 5 splittings on the surface 0.29 eV (31%) too low and the 3 recombinations 0.28 eV (22%) too high. In rev-vdW-DF2, 29 differences between them of over 0.2 eV (0.87 on average) were 58% off, and 86% had the right sign. So rev-vdW-DF2 missed our pass mark (0.2 eV and 25%, with differences under 50% off and 85% right in sign). RPBE met it. Trends between faces are barely tested. No measured case had a halogen, a precursor or a large ligand, or was on Mo or a silicide.", "In all 26 whole reactions that were checked against tabulated enthalpies (of metal halides, carbonyls and RuO₄), all four methods put the way from the gaseous precursor to the film too far uphill, by a mean 1.6 to 1.9 eV a molecule (47% to 57% of the mean size). Their spread doesn't show this error, and how it's shared among the steps is unknown.", "A random 162 steps were searched again on PET-MAD alone, about three times as hard and from another seed. In rev-vdW-DF2 its top was over 0.1 eV lower (about 14% of a typical barrier) in 24, and that much higher in 11. Only 10 of the lower ones were converged saddles that lead to the products, and those were at most 0.5 eV lower.", "As a test of the program alone, VASP made r²SCAN+rVV10 single points on the same structures for 1099 steps of smaller fragments without spin. Its barriers differed from our DFT code's by a mean 0.004 eV (0.6% of their mean size), and by at most 0.03."], "outcome": "On the lowest proposed path DFT couldn't converge this step's saddle, so the barrier is only an estimate, which may be too high or too low. The top is no stationary point: DFT relaxed it with its reacting coordinates held where PET-MAD's path was highest, and with springs on any other bond within the adsorbate that was about to part. ", "reaction_energy_eV": {"rev-vdW-DF2": -0.06, "r²SCAN+rVV10": 0.14, "optB88-vdW": -0.02, "RPBE": 0.17, "range": "0.23 eV, of values near zero (0.20 eV without RPBE)", "signs": "differ"}, "in_rev-vdW-DF2": {"apart": {"WF6*": "F to 1 Si (×2)", "SiH3*": "Si to 1 Si", "WF5*": "W to 1 Si and 1 W; F to 1 Si", "SiH3F*": "no bond to the slab"}, "at_the_top": {"bonds_to_the_slab_Å": {"F5–Si(s)": [1.65], "F7–Si(s)": [1.72], "Si8–Si(s)": [2.44], "Si8–W(s)": [2.53], "H10–Si(s)": [1.64]}, "own_bonds_Å": {"W1–F2": 1.84, "W1–F3": 1.87, "W1–F4": 1.84, "W1–F6": 1.84, "W1–F7": 2.23, "Si8–H9": 1.5, "Si8–H10": 1.76, "Si8–H11": 1.49}, "bader_charge_e": -1.87, "bader_charges_e": {"W1": 2.5, "F2": -0.61, "F3": -0.58, "F4": -0.59, "F5": -0.88, "F6": -0.6, "F7": -0.85, "Si8": 1.65}, "work_function_eV": {"clean": 4.63, "with_it": 4.92}, "d_band_centre_of_the_bonded_atoms_when_clean_eV": -0.31, "largest_move_of_a_slab_atom_Å": 0.54, "wavenumbers_cm-1": "16 24 36 41 65 79 106 119 131 161 162 179 189 198 211 244 271 310 388 480 494 563 615 638 667 674 686 736 902 1104 1522 2124 2194", "structure_Å": "W1 0.00 0.00 3.22; F2 -1.52 -1.03 3.06; F3 -0.88 1.41 4.08; F4 0.92 -1.42 3.95; F5 2.69 -2.07 1.69; F6 1.57 0.85 2.77; F7 -0.86 1.41 1.72; Si8 0.84 -4.08 1.38; H9 1.66 -5.11 2.10; H10 -0.60 -5.09 1.55; H11 0.22 -3.16 2.37; Si(s) 2.60 -1.83 0.06; Si(s) -0.76 1.42 0.01; W(s) 0.99 -3.62 -1.10; Si(s) -0.89 -5.02 -0.06"}}, "notes": ["WF6* is taken as it lands from the gas, with no full bond from its W to the slab. A form with one may be much lower, and may be the one in which it lands on another face.", "SiH3F* is taken as it lands from the gas, with no full bond from its Si to the slab. A form with one may be much lower, and may be the one in which it lands on another face."], "run_times": ["a search for a fragment's poses with the learned potential PET-MAD (91 atoms): 800 s on 16 vCPUs (AMD EPYC).", "a search for a step's saddles with the learned potential PET-MAD (95 atoms): 4,172 s on 16 vCPUs (AMD EPYC).", "rev-vdW-DF2 search for a saddle and its ends in our DFT code, with the learned potential PET-MAD choosing the steps (95 atoms): 2,495 s on 16 vCPUs (AMD EPYC).", "rev-vdW-DF2 relaxation of a slab in our DFT code (84 atoms): 26 s on 16 vCPUs (AMD EPYC).", "rev-vdW-DF2 single point on a slab in our DFT code, with a search for lower electronic states, 3 runs (84 to 95 atoms): 15 to 773 s each on 16 vCPUs (AMD EPYC).", "r²SCAN+rVV10 single point on a slab in our DFT code, with a search for lower electronic states, 2 runs (84 to 95 atoms): 90 to 230 s each on 16 vCPUs (AMD EPYC).", "optB88-vdW single point on a slab in our DFT code, with a search for lower electronic states, 2 runs (84 to 95 atoms): 30 to 65 s each on 16 vCPUs (AMD EPYC).", "RPBE single point on a slab in our DFT code, with a search for lower electronic states, 2 runs (84 to 95 atoms): 39 to 55 s each on 16 vCPUs (AMD EPYC, Intel Xeon).", "searches for saddles and their ends with a learned potential, and not DFT (95 atoms): 34 s on one shared H100.", "rev-vdW-DF2 force constants of an adsorbate by finite differences in our DFT code, 2 runs (95 atoms): 494 to 628 s each on 16 vCPUs (AMD EPYC)."]}